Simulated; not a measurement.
{"formula": "Hf3Zr3GaSb2", "space_group": "P-62m", "property": "relaxed structure and formation energy", "method": {"name": "r²SCAN", "program": "dft", "known_error": "On compounds other than oxides and halides in our tests, it missed measured formation enthalpies by 0.06 eV per atom and volumes by 1.6% on average. Its competing phases and elements may have used any of our builds. Put on one zero, their energies agreed within 0.13 meV per atom in nine of ten, but about one magnetic run in fifty ended in another state."}, "notes": ["A learned potential took the relaxation's first steps, and DFT finished it. No distortion of lower symmetry was looked for, except any that an order of spins or orbitals brings, so the crystal may be unstable against one.", "In our tests the cohesive energies of 22 transition metals missed by 0.4 eV per atom on average, and a compound carries its elements' errors in proportion.", "The states at the Fermi level are averaged over about 0.1 eV.", "Our list of phases has no other structure of this formula, so none was compared."], "structure": {"cell": {"a": 7.552, "c": 3.922}, "sites": [["Hf", "3f", 0.2418, 0, 0], ["Zr", "3g", 0.598, 0, 0.5], ["Ga", "1b", 0, 0, 0.5], ["Sb", "2c", "1/3", "2/3", 0]], "relaxed_in": "r²SCAN", "before_relaxation": {"source": "a calculated one from the Open Quantum Materials Database", "space_group": "P-62m", "cell": {"a": 7.589, "c": 3.912}, "sites": [["Hf", "3f", 0.2429, 0, 0], ["Zr", "3g", 0.5981, 0, 0.5], ["Ga", "1b", 0, 0, 0.5], ["Sb", "2c", "1/3", "2/3", 0]]}}, "values": {"formation_energy_eV_per_atom": -0.699, "energy_above_hull_meV_per_atom": 0, "cohesive_energy_eV_per_atom": 5.6, "band_gap_eV": 0.0, "states_at_fermi_level_per_eV_per_atom": 0.3, "unenhanced_sommerfeld_coefficient_mJ_per_K2_per_mol_of_atoms": 0.72, "density_g_per_cm3": 9.62, "volume_Å3_per_atom": 21.52, "magnetic_order": "none", "formation_energy_with_spin_orbit_eV_per_atom": -0.7, "band_gap_with_spin_orbit_eV": 0.0, "states_at_fermi_level_with_spin_orbit_per_eV_per_atom": 0.31, "dimensions_of_bonding": 3, "is_polar": false, "nearest_neighbours_Å": {"Hf–Ga": 2.68, "Hf–Sb": 2.92, "Zr–Sb": 3.02}, "neighbours": {"Hf": "2 Ga at 2.68 Å, 2 Sb at 2.92 Å, 2 Hf at 3.16 Å and 6 Zr (4 at 3.29 and 2 at 3.33 Å)", "Zr": "4 Sb at 3.02 Å, 1 Ga at 3.04 Å and 6 Hf (4 at 3.29 and 2 at 3.33 Å)", "Ga": "6 Hf at 2.68 Å and 3 Zr at 3.04 Å", "Sb": "3 Hf at 2.92 Å and 6 Zr at 3.02 Å"}, "shortest_distances_of_other_pairs_Å": {"Zr–Zr": 3.92, "Ga–Ga": 3.92, "Sb–Sb": 3.92}, "lowest_mixture_of_other_formulas": [{"formula": "Zr5GaSb2", "space_group": "I4/mcm", "share_of_atoms": 0.533, "formation_energy_eV_per_atom": -0.799, "structure_is_from": "our own calculations"}, {"formula": "Hf6GaSb2", "space_group": "P-62m", "share_of_atoms": 0.4, "formation_energy_eV_per_atom": -0.571, "structure_is_from": "Alexandria"}, {"formula": "Hf", "share_of_atoms": 0.067}], "energy_above_that_mixture_meV_per_atom": -45}, "notes_on_the_results": {"notes": ["The values with spin–orbit coupling rest on a further run, with no atom moved. All the others leave it out. The coupling's change in the states at the Fermi level is only rough, above all near a band's edge, since its tetrahedra aren't corrected for the bands' curvature.", "The hull is built from a list of measured and predicted phases of these elements, in the same method. Most of those were relaxed by a learned potential and then loosely by DFT, which in a few left the potential's cell as it was. Where a further search of such a phase's structure and magnetic order ended lower and lowers the hull, that result counts.", "The formation energy is relative to hcp Hf, ω-Zr (lower in r²SCAN than its usual form), α-Ga and rhombohedral Sb.", "The relaxed crystal is itself among the listed phases, one from OQMD.", "No lower state came from starting with parallel spins."]}, "run_times": {"relaxation_and_ground_state": ["The learned potential PET-MAD, first guess at the structure, which DFT may not use (9 atoms): 14 s on 4 vCPUs (AMD EPYC).", "r²SCAN single point, 5 runs (9 atoms): from 13 s (225 k-points, light settings) to 25 s (54 k-points, spin-polarised) on 4 vCPUs (AMD EPYC), summing to 90 s.", "r²SCAN relaxation (9 atoms, 250 k-points, 6 steps): 31 s on 4 vCPUs (AMD EPYC).", "r²SCAN single point with band energies (9 atoms, 270 k-points, bands at 128 k-points): 13 s on 16 vCPUs (AMD EPYC).", "r²SCAN single point with density of states (9 atoms, 128 k-points, 1,024-point k-mesh for the density of states): 20 s on 4 vCPUs (AMD EPYC).", "r²SCAN+SOC single point with density of states (9 atoms, 128 k-points, 1,024-point k-mesh for the density of states): 30 s on 16 vCPUs (AMD EPYC).", "Together these used 22 vCPU-minutes."]}}